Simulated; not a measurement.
{"formula": "Mn6Sn2CN", "space_group": "P4/mmm", "property": "magnetic moments under pressure", "method": {"name": "r²SCAN, from cells of slightly less and more volume with the shape and atoms relaxed, at 0 K", "program": "dft", "known_error": "In our tests of r²SCAN on three strongly magnetic metals, the net moment's fall with pressure was within 12% of the measured one in two of them, but three times too small in YFe₂, and in 29 crystals whose d ln m/d ln V was 1 or more, another meta-GGA found no magnetic order in half, and typically differed by a factor of two in the rest."}, "notes": ["r²SCAN can give V, Cr or Mn moments that are too large, or that the real metal lacks, and may then make it far too soft. In one test, on ten metals in which a third or more of the atoms were of those elements and had at least 1 μB, three bulk moduli were 24 to 43% below the measured ones, and the rest within 18%.", "The values leave out spin–orbit coupling.", "The remaining notes are on the crystal's structure and ground state.", "A non-collinear magnetic order, of which none was calculated, may be lower.", "r²SCAN can give a metal moments that are too large, or that the real one lacks, and can choose the wrong order.", "r²SCAN's large moments on Mn made several metals' volumes over 5% too large in our tests."], "caution": "The crystal's structure or ground state is in some doubt; see the notes after the results.", "structure": {"cell": {"a": 4.158, "c": 8.027}, "sites": [["Mn", "2e", 0, 0.5, 0.5], ["Mn", "2f", 0, 0.5, 0], ["Mn", "2g", 0, 0, 0.2496], ["Sn", "2h", 0.5, 0.5, 0.2469], ["C", "1a", 0, 0, 0], ["N", "1b", 0, 0, 0.5]], "relaxed_in": "r²SCAN", "starting_structure": "a calculated one, made by putting other elements into a structure from the Materials Project or the Crystallography Open Database and relaxing it with the learned potential PET-OMat"}, "values": {"log_moment_slope_with_log_volume": 0.77, "hydrostatic_bulk_modulus_GPa": 98.5}, "ground_state": {"method": "r²SCAN", "program": "dft", "energy_above_hull_meV_per_atom": 0, "magnetic_order": "antiferromagnetic"}, "notes_on_the_results": {"notes": ["With 2% less and more volume (steps of 0.02 in ln V), and the shape and atoms relaxed, in the same magnetic order, the pressure changes by +2.06 and −1.88 GPa, which is a bulk modulus of 98.5 GPa. Each 1% of volume changes a by 0.34% and c by 0.32%.", "The integral of the spin density's size, which is 2.32 μB per atom, changes by −1.57% when squeezed and by +1.52% when stretched, so d ln m/d ln V is 0.77.", "The remaining notes are on the crystal's structure and ground state.", "In its magnetic order, a distortion shifts atoms by up to 0.09 Å, which is averaged out in the structure that is given."]}, "run_times": {"this_property": ["r²SCAN relaxation in a fixed cell, 5 runs (10 atoms, 600 k-points, spin-polarised): from 27 s (1 step) to 49 s (4 steps) on 16 vCPUs, summing to 3.0 min."]}}